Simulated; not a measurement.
{"formula": "MoSi2", "space_group": "P6_222", "property": "a dopant's or impurity's charge states, levels and formation energy", "of": {"defect": "F on Si's site"}, "series": ["Guests on Si's site in MoSi2 (P6_222)", "F on Si's site in different crystals"], "results": {"r²SCAN": {"method": {"name": "r²SCAN supercell at one k-point, searched from several starting structures in PBEsol, corrected for its size, and set against HSE06's band edges, with the energies of the states that are stable or nearly so from a larger supercell of 162 atoms at four k-points", "program": "VASP 6.6.1 for the supercells and the alignment of the band edges, and our DFT code for the host's permittivities, gap in HSE06 and competing phases, with our own scripts for the search, the relaxations and the size correction", "known_error": "As it's run here, against 16 measured levels of s and p elements on a site (12 in Si or Ge), this method was 0.09 eV off on average, or 7% of the gap (34% at worst), where guessing mid-gap is 31% off. That passed our mark. It gave no value for 2 more. For impurities of all sorts it missed our pass mark in Ge, since it lacked over a fifth of the levels and it often mistook the change from one guest to another: 29 levels were 24% of the gap off on average, and mostly too high. The tests of the method as it's run here weren't blind: the calculation, and our rules for which values count, were refined after results on those cases had been seen, though nothing was fitted to them. Formation energies were checked only for 8 interstitial 3d metals in Si, and were 0.43 eV (16%) from measured ones on average, and mostly too low.", "formation_energies": "They are VASP's, all raised by 0.01 eV, which is our DFT code's difference from it on single points at a charge of −3, each with its own elements. That is because VASP's PAW files here are lighter."}, "values": {"host_band_gap_in_HSE06_eV": 0.54, "stable_charges": null, "transition_levels": [{"charges": "0/-1", "above_valence_band_eV": null, "below_conduction_band_eV": null}, {"charges": "-1/-2", "rests_on": "a hydrogen-like model with r²SCAN's band mass", "above_valence_band_eV": 0.01, "below_conduction_band_eV": 0.53, "kind": "shallow acceptor"}, {"charges": "-2/-3", "rests_on": "a hydrogen-like model with r²SCAN's band mass", "above_valence_band_eV": 0.02, "below_conduction_band_eV": 0.52, "kind": "shallow acceptor"}, {"charges": "-3/-5", "above_valence_band_eV": 0.47, "below_conduction_band_eV": 0.07}], "formation_energy_with_fermi_level_at_valence_band_top_eV": {"0": null, "-1": 4.02, "-2": 4.03, "-3": 4.05, "-5": 5.0}, "formation_energy_with_fermi_level_in_mid_gap_eV": null, "growth_for_these_energies": {"favours_the_defect": "most", "chemical_potentials_from_elements_at_0_K_eV": {"F": -4.11, "Si": -0.49}, "in_equilibrium_with": ["solid Mo₅Si₃ from the Materials Project", "solid SiF₄ from the Materials Project"]}}, "bader_charges": {"method": "Bader's partition of r²SCAN's density in our DFT code, on VASP's structures and spins, in units of e. They are usually much smaller than formal charges.", "doubt": "For this defect, or for many in silicon, our DFT code warned of the partition, or left some electrons in basins without a nucleus. So all these charges may be far off.", "by_the_cell's_charge": {"−3": {"guest": -0.89, "atom_that_it_replaces": -0.09, "nearest_neighbours": [{"element": "Mo", "count": 1, "mean_charge": 0.3, "in_the_perfect_crystal": 0.18}, {"element": "Si", "count": 1, "mean_charge": 0.25, "in_the_perfect_crystal": -0.08}]}, "−5": {"guest": -0.94, "atom_that_it_replaces": -0.09, "nearest_neighbours": [{"element": "Si", "count": 1, "mean_charge": 0.29, "in_the_perfect_crystal": -0.09}]}}}, "second_code": {"method": "Our DFT code repeated the stable states in r²SCAN as single points on VASP's structures and spins, with its own PAW files and its own energies of the elements. It then searched each for a lower electronic state, with the spin free and the atoms held. The structures, the band edges, any change in a larger supercell and any hydrogen-like estimate are taken from the first calculation, so those aren't checked.", "search_by_charge": {"−3": "It found no state more than 0.05 eV lower.", "−5": "It found no state more than 0.05 eV lower."}}}, "HSE06": {"method": {"name": "HSE06 supercell at one k-point, with the atoms relaxed from where r²SCAN left them after a search in PBEsol, and corrected for its size, with r²SCAN's changes of energy in a larger supercell of 162 atoms at four k-points", "program": "Our DFT code, after the semilocal runs in VASP 6.6.1, with our own scripts for the search, the relaxations and the size correction", "known_error": "As it's run here, against 18 measured levels of s and p elements on a site (13 in Si or Ge), this method was 0.08 eV off on average, or 9% of the gap (36% at worst), and mostly too high, where guessing mid-gap is 32% off. That passed our mark. For impurities of all sorts it missed our pass mark in Ge, since it lacked over a fifth of the levels and it often mistook the change from one guest to another: 30 levels were 24% of the gap off on average, and mostly too high. The tests of the method as it's run here weren't blind: the calculation, and our rules for which values count, were refined after results on those cases had been seen, though nothing was fitted to them."}, "values": {"host_band_gap_eV": 0.54, "stable_charges": null, "transition_levels": [{"charges": "0/-1", "above_valence_band_eV": null, "below_conduction_band_eV": null}, {"charges": "-1/-2", "above_valence_band_eV": null, "below_conduction_band_eV": null}, {"charges": "-2/-3", "above_valence_band_eV": null, "below_conduction_band_eV": null}, {"charges": "-3/-5", "above_valence_band_eV": null, "below_conduction_band_eV": null}]}}, "DD-RSH-CAM": {"method": {"name": "DD-RSH-CAM supercell at one k-point, with the atoms relaxed from where r²SCAN left them after a search in PBEsol, and corrected for its size, with r²SCAN's changes of energy in a larger supercell of 162 atoms at four k-points", "program": "Our DFT code, after the semilocal runs in VASP 6.6.1, with our own scripts for the search, the relaxations and the size correction", "known_error": "As it's run here, against 16 measured levels of s and p elements on a site (13 in Si or Ge), this method was 0.10 eV off on average, or 10% of the gap (42% at worst), and mostly too high, where guessing mid-gap is 31% off. That passed our mark. It gave no value for 2 more. For impurities of all sorts it missed our pass mark in Ge, since it lacked over a fifth of the levels and it often mistook the change from one guest to another: 30 levels were 23% of the gap off on average, and mostly too high. The tests of the method as it's run here weren't blind: the calculation, and our rules for which values count, were refined after results on those cases had been seen, though nothing was fitted to them."}, "values": {"host_band_gap_eV": 0.36, "stable_charges": null, "transition_levels": [{"charges": "0/-1", "above_valence_band_eV": null, "below_conduction_band_eV": null}, {"charges": "-1/-2", "above_valence_band_eV": null, "below_conduction_band_eV": null}, {"charges": "-2/-3", "above_valence_band_eV": null, "below_conduction_band_eV": null}, {"charges": "-3/-5", "above_valence_band_eV": null, "below_conduction_band_eV": null}]}}}, "agreement": "This defect has settled charges or levels only in r²SCAN, so no other functional confirms them.", "explaining_quantities": {"about": "These are for the first supercell, and the charges that came out stable, except those whose energy is only an estimate. Each functional relaxes from the last one's structure, and stops once it's predicted to gain under 8 meV more (16 in r²SCAN, after its first step), so distances may be a few hundredths of an Å off its own minimum, or still the last one's. One k-point can split bonds that should be equal, by as much as 6% for a soft centre in a narrow gap, and so a splitting of that size doesn't show a real distortion. A guest's move off its site may be false too. Orbitals are Kohn–Sham ones at the supercell's one k-point, which misses the band edges, and count from that functional's own valence-band top with no correction for the cell's charge, so they aren't transition levels. The nearest atoms needn't all be bonded.", "host_band_edges_on_r²SCAN's_structure_with_the_mean_potentials_aligned": {"r²SCAN": {"valence_band_top_eV": 0.0, "conduction_band_bottom_eV": 0.16}, "HSE06": {"valence_band_top_eV": -0.21, "conduction_band_bottom_eV": 0.32}}, "host_static_permittivity_in_r²SCAN_principal_values": [47.0, 55.0, 55.0], "r²SCAN": {"moments_and_shares": "within VASP's atomic spheres", "nearest_atoms_of_the_replaced_atom_Å": {"Si": [2.54, 2.56, 2.6, 2.66, 2.68, 3.14, 3.15], "Mo": [2.56, 2.57, 2.63, 2.64, 2.67]}, "by_charge": {"-3": {"is_settled": false, "no_atom_moved_in_this_functional": true, "nearest_atoms_Å": {"Si": [1.9, 2.43, 2.47, 2.85, 2.96, 2.97, 3.08, 3.2], "Mo": [2.1, 2.79, 2.99, 3.12]}, "guest_off_its_site_Å": 0.79, "largest_move_of_a_host_atom_Å": 0.18, "the_cell's_moment_μB": 0, "highest_filled_orbital": {"eV": -0.3, "percent_on_the_guest": 0}, "lowest_empty_orbital": {"eV": 0.38, "percent_on_the_guest": 5}}, "-5": {"is_settled": false, "no_atom_moved_in_this_functional": true, "nearest_atoms_Å": {"Si": [1.87, 2.37, 2.43, 2.78, 2.79, 2.88, 2.92], "Mo": [2.56, 2.6, 2.89, 2.9, 3.35]}, "guest_off_its_site_Å": 0.6, "largest_move_of_a_host_atom_Å": 0.19, "the_cell's_moment_μB": 0, "highest_filled_orbital": {"eV": -0.19, "percent_on_the_guest": 2}, "lowest_empty_orbital": {"eV": 0.58, "percent_on_the_guest": 0}}}}, "HSE06": {"moments_and_shares": "Hirshfeld's and Voronoi's, in our DFT code", "nearest_atoms_of_the_replaced_atom_Å": {"Si": [2.54, 2.56, 2.6, 2.66, 2.68, 3.14, 3.15], "Mo": [2.56, 2.57, 2.63, 2.64, 2.67]}, "by_charge": {"-3": {"is_settled": false, "nearest_atoms_Å": {"Si": [1.87, 2.43, 2.47, 2.84, 2.97, 3.0, 3.09, 3.24], "Mo": [2.07, 2.82, 3.02, 3.16]}, "guest_off_its_site_Å": 0.84, "largest_move_of_a_host_atom_Å": 0.19, "the_cell's_moment_μB": 0, "highest_filled_orbital": {"eV": -0.35, "percent_on_the_guest": 0}, "lowest_empty_orbital": {"eV": 0.81, "percent_on_the_guest": 4}}, "-5": {"is_settled": false, "nearest_atoms_Å": {"Si": [1.85, 2.37, 2.43, 2.78, 2.78, 2.88, 2.92], "Mo": [2.57, 2.61, 2.91, 2.91, 3.37]}, "guest_off_its_site_Å": 0.61, "largest_move_of_a_host_atom_Å": 0.21, "the_cell's_moment_μB": 0, "highest_filled_orbital": {"eV": -0.26, "percent_on_the_guest": 1}, "lowest_empty_orbital": {"eV": 0.92, "percent_on_the_guest": 0}}}}, "DD-RSH-CAM": {"moments_and_shares": "Hirshfeld's and Voronoi's, in our DFT code", "nearest_atoms_of_the_replaced_atom_Å": {"Si": [2.54, 2.56, 2.6, 2.66, 2.68, 3.14, 3.15], "Mo": [2.56, 2.57, 2.63, 2.64, 2.67]}, "by_charge": {"-3": {"is_settled": false, "nearest_atoms_Å": {"Si": [1.75, 2.46, 2.48, 2.82, 2.92, 3.09, 3.15], "Mo": [2.06, 2.81, 3.09, 3.21, 3.28]}, "guest_off_its_site_Å": 0.94, "largest_move_of_a_host_atom_Å": 0.2, "the_cell's_moment_μB": 0, "highest_filled_orbital": {"eV": -0.34, "percent_on_the_guest": 0}, "lowest_empty_orbital": {"eV": 0.58, "percent_on_the_guest": 4}}, "-5": {"is_settled": false, "nearest_atoms_Å": {"Si": [1.73, 2.39, 2.43, 2.75, 2.75, 2.94, 2.97], "Mo": [2.56, 2.58, 2.94, 2.95, 3.45]}, "guest_off_its_site_Å": 0.71, "largest_move_of_a_host_atom_Å": 0.21, "the_cell's_moment_μB": 0, "highest_filled_orbital": {"eV": -0.25, "percent_on_the_guest": 1}, "lowest_empty_orbital": {"eV": 0.74, "percent_on_the_guest": 0}}}}}, "structure": {"host": {"relaxed_in": "r²SCAN", "relaxed_by": "our DFT code", "cell": {"a": 4.584, "c": 6.577}, "sites": [["Mo", "3c", 0.5, 0, 0], ["Si", "6i", 0.1639, 0.3278, 0]], "starting_structure": "a calculated one from the Materials Project"}, "defect_in_r²SCAN": {"supercell_vectors_Å": [[0.0, -7.94, -6.577], [0.0, -7.94, 6.577], [-9.168, 0.0, -6.577]], "the_16_nearest_atoms_from_the_guest_by_charge_Å": {"-3, not settled": [["Si", 0.5, -0.26, -1.82], ["Mo", 1.79, -0.96, 0.52], ["Si", -0.61, -2.3, 0.45], ["Si", 1.68, 1.76, 0.47], ["Mo", -1.76, 1.07, -1.89], ["Si", -1.67, -1.55, -1.71], ["Si", -1.61, -0.23, 2.47], ["Si", 0.56, 2.35, -1.74], ["Mo", 0.63, 1.08, 2.71], ["Si", 0.53, -1.56, 2.6], ["Mo", -2.92, -0.99, 0.46], ["Si", -2.71, 1.64, 0.44], ["Mo", -0.55, 3.13, 0.44], ["Mo", 0.6, -2.91, -1.74], ["Mo", 2.84, 1.03, -1.75], ["Si", 2.87, -1.58, -1.74]], "-5, not settled": [["Si", -0.03, -1.87, 0.02], ["Si", 1.06, -0.03, -2.12], ["Si", -1.13, -0.02, 2.15], ["Mo", 2.44, -0.76, -0.01], ["Mo", -2.48, -0.75, 0.06], ["Si", -1.18, -1.33, -2.14], ["Si", 1.13, -1.32, 2.18], ["Si", 2.17, 1.89, 0.02], ["Mo", -1.18, 1.31, -2.28], ["Mo", 1.11, 1.32, 2.33], ["Si", -2.23, 1.9, 0.01], ["Mo", -0.02, 3.35, 0.02], ["Si", 1.11, 2.57, -2.15], ["Si", -1.16, 2.58, 2.19], ["Mo", 1.08, -2.7, -2.15], ["Mo", -1.15, -2.7, 2.18]]}}}, "notes": {"on all the methods": ["Charges from +3 to −5 were calculated, in a supercell of 72 atoms whose images lie 10.3 Å apart. There, at one mean-value k-point, away from Γ, VASP relaxed 89 defect structures with PBEsol, and then, with r²SCAN, the best at each charge that the defect held. A relaxation stops, often at its first step in the second functional, once it is predicted to gain under 4 meV more in the first or 8 meV in the second (16 after its first step), and that gain is counted. One that runs out of steps may have up to 50 meV left. The size correction (after Kumagai and Oba) uses a static permittivity of 47 to 55 by axis. That permittivity may not be converged. Of the structures in PBEsol, 36 began from random distortions, at charges of −3, −4 and −5. Where PBEsol left other forms near the best there, the lowest few were relaxed in r²SCAN too. Last, one in PBEsol began from the best structure of a nearby charge. That stage, with its finds carried to nearby charges, lowered the first supercell's own state by 0.09 eV at −5.", "Only the nearest neighbours are listed, so longer bonds may be left out.", "Every value leaves out spin–orbit coupling, which in r²SCAN hardly changes the host's gap.", "The host was relaxed with its symmetry kept. On a coarser k-mesh that both codes took, VASP's gap with the supercell's PAW files differs from our DFT code's in HSE06 by +0.002 eV (+0.4%), and in DD-RSH-CAM by −0.005 eV (−1.4%).", "DD-RSH-CAM's share of exact exchange comes from the electronic permittivity in r²SCAN, and wasn't made self-consistent. Fitted to the screening in the random-phase approximation on r²SCAN's bands, its inverse range is 1.50 Å⁻¹.", "The search can still miss a lower structure. In 91 settled defects of a random sample, twelve further random starting structures at each charge that they held lowered the least energy at some Fermi level by over 0.1 eV in 11, in r²SCAN's first supercell. The median of those falls was 0.4 eV (17% of the gap), and the largest 1.9 eV. Counting unstable charges too, 27 of 424 states fell by over 0.1 eV. This record's values include no such further random structures.", "At a charge of −5, the stage with random starts replaced the search's earlier state, for a gain of under 0.5 eV. That earlier state didn't go on to any larger supercell or hybrid, where it could be the lower. ", "To scale any error here, 0.1 eV is 19% of this crystal's gap in HSE06. The tests and other runs of ours that the methods' notes cite mostly used earlier builds of the programs."], "on r²SCAN": ["Aligned by the mean electrostatic potential, HSE06's valence-band top lies 0.21 eV below r²SCAN's, and its conduction-band bottom 0.16 eV above r²SCAN's, whose gap is 0.16 eV with the supercell's settings. Unless it is said below, a deep level stays put while those edges move, so its depth changes by that edge's shift.", "With r²SCAN, VASP also relaxed the states that are stable or nearly so in a larger supercell, of 162 atoms whose images lie 13.2 Å apart, and corrected them likewise. That changed their energies by +0.13 eV at −3 and +0.07 eV at −5. In that cell they and the perfect crystal were last relaxed with four k-points in place of one, which by itself changed their energies by up to 0.01 eV. The results include those changes, while the structures are the first cell's. Any other charge takes the change of the nearest one that was repeated. Counting from the valence-band top, the first cell alone gave (0/−1) shallow, under 0.01 eV from the valence-band top by a hydrogen-like model; (−1/−2) shallow, under 0.01 eV from the valence-band top by a hydrogen-like model; (−2/−3) shallow, about 0.022 eV from the valence-band top by a hydrogen-like model; (−3/−5) unsettled at 0.50 eV. Not all of that is settled. A still larger cell might move the formation energy by up to as much again, either way.", "The level (−1/−2) is shallow: no deeper state of its hole was found by a search that began in PBEsol, and a hydrogen-like model with a calculated band mass of 0.49 free-electron masses binds it by under 0.01 eV. The level (−2/−3) is shallow: no deeper state of its hole was found by a search that began in PBEsol, and a hydrogen-like model with a calculated band mass of 0.49 free-electron masses binds it by roughly 0.022 eV. The level (−3/−5) is where those two charges cross, but the charge −4 may be stable between them, since its hole might trap itself in so polar a crystal, and no distortion that would trap it was calculated. The charge of −3 may not be stable at all, since the state at a charge of −4 may lie lower.", "At a charge of −3, it has 3 Si at 1.90 to 2.47 Å and 1 Mo at 2.10 Å, where Si had 5 Si at 2.55 to 2.67 Å and 5 Mo at 2.57 to 2.67 Å (of which 4 Mo are now 2.79 to 3.20 Å away and 2 Si are now 2.96 to 3.20 Å away), and lies 0.8 Å off the site. At a charge of −5, it has 3 Si at 1.87 to 2.43 Å and 2 Mo at 2.56 to 2.60 Å, where Si had 5 Si at 2.55 to 2.67 Å and 5 Mo at 2.57 to 2.67 Å (of which 3 Mo are now 2.89 to 3.35 Å away and 2 Si are now 2.88 to 2.92 Å away), and lies 0.6 Å off the site.", "At a charge of −5 the correction for the cell's size is 1.4 eV. It takes the charge as a point, and hasn't been tested here at so high a charge, so what rests on that state is less sure than usual.", "These further numbers aren't settled. A state at a charge of −4 isn't counted, since a carrier might trap itself more deeply. If it is counted, then by r²SCAN's own states, at −3, −4 and −5, the metastable (−4/−5) lies 0.15 eV below the conduction-band bottom.", "By a count of its electrons it could be a donor, but no run at a positive charge gave a state that is counted. r²SCAN's valence band lies above HSE06's, and may cover a donor level. So any level near that band may be wrong, and a positive charge may be stable. The hole at a charge of 0 may then be deep, so that charge's energy and levels aren't settled. That charge may be the lowest in mid-gap, so the energy there isn't settled.", "These numbers aren't settled, and are only for information. The charges that came out stable are 0, −1, −2, −3 and −5. With the Fermi level at the valence-band top, the formation energy came out at 4.02 eV at a charge of 0. Counted from the valence-band top, the runs put the level (0/−1) at 0.00 eV. In mid-gap the formation energy came out at 3.25 eV.", "F₂ is taken as no richer than at 1000 K and 1 bar, and all else is at 0 K.", "The level (−3/−5) lies inside r²SCAN's own conduction band, and would leave the gap if it moved with that edge to HSE06's. The level (−3/−5) lies so near the conduction-band bottom that the charge −5 may not be stable.", "The chemical potentials rest on energies at 0 K in r²SCAN, by our DFT code, of the elements, the host and any competing phases, each relaxed within its symmetry and searched for lower magnetic states in small cells. Those phases were picked from lists of known and predicted crystals by earlier calculations and learned potentials' estimates, so one may have been missed. Unmeasured cells that seem to be only the host with a little of the guest weren't counted.", "The potentials depend on a compound that is made of molecules, and is counted as a solid at 0 K. If it's a gas in a real growth, the defect's cost could differ by an eV or more."], "on HSE06": ["Our DFT code then relaxed the perfect cell and four of the defect's structures in HSE06, on the same lattice. The perfect cell's atoms hardly moved. The valence-band top and the gap of 0.54 eV are HSE06's by our DFT code for the crystal's own cell, whose atoms were relaxed likewise, but on a k-mesh and with its symmetry kept. That hardly changed the gap.", "At each structure's end our DFT code searched for a lower electronic state, with the net spin free. The atoms were held in that search, so it can miss a state that is lower only once they have moved. For the states that count it found none more than 0.03 eV lower.", "With r²SCAN, VASP also relaxed the states that are stable or nearly so in a larger supercell, of 162 atoms whose images lie 13.2 Å apart, and corrected them likewise. That changed their energies by +0.13 eV at −3 and +0.07 eV at −5. In that cell they and the perfect crystal were last relaxed with four k-points in place of one, which by itself changed their energies by up to 0.01 eV. HSE06 wasn't run in that cell, and its energies at those charges are given the same changes. Any other charge takes the change of the nearest one that was repeated.", "As the Fermi level rises through the gap, the defect's charge seems to go from 0 to −1, then −2, then −3, then −5. (0/−1) isn't settled, and came out shallow: no deeper state of its hole was found, and a hydrogen-like model with a calculated band mass of 0.49 free-electron masses binds it by under 0.01 eV. (−1/−2) is shallow: no deeper state of its hole was found, and a hydrogen-like model with a calculated band mass of 0.49 free-electron masses binds it by under 0.01 eV. (−2/−3) is shallow: no deeper state of its hole was found, and a hydrogen-like model with a calculated band mass of 0.49 free-electron masses binds it by roughly 0.022 eV. (−3/−5) isn't settled: at a charge of −4, its hole might trap itself in so polar a crystal, and no distortion that would trap it was calculated. Whatever that state's energy, the charges −3 and −5 cross 0.41 eV above the valence-band top and 0.13 eV below the conduction-band bottom. The charge of −3 may not be stable at all, since the state at a charge of −4 may lie lower. No positive state was found to be stable in the gap.", "Counting from the valence-band top, the study from r²SCAN's energies, in the same gap, has (0/−1) shallow, under 0.01 eV from the valence-band top by a hydrogen-like model; (−1/−2) shallow, under 0.01 eV from the valence-band top by a hydrogen-like model; (−2/−3) shallow, about 0.022 eV from the valence-band top by a hydrogen-like model; (−3/−5) unsettled at 0.47 eV. Not all of that study's levels are settled.", "At a charge of −3, it has 3 Si at 1.87 to 2.47 Å and 1 Mo at 2.07 Å, where Si had 5 Si at 2.55 to 2.67 Å and 5 Mo at 2.57 to 2.67 Å (of which 4 Mo are now 2.82 to 3.24 Å away and 2 Si are now 3.00 to 3.24 Å away), and lies 0.8 Å off the site. At a charge of −5, it has 3 Si at 1.85 to 2.43 Å and 2 Mo at 2.57 to 2.61 Å, where Si had 5 Si at 2.55 to 2.67 Å and 5 Mo at 2.57 to 2.67 Å (of which 3 Mo are now 2.91 to 3.37 Å away and 2 Si are now 2.88 to 2.92 Å away), and lies 0.6 Å off the site.", "In HSE06 some of the charge is in a band at a charge of −2, so that state is left out.", "The defect's own relaxation in HSE06 gained 0.03 eV at −3 and 0.02 eV at −5.", "At a charge of −5 the correction for the cell's size is 0.6 eV. It takes the charge as a point, and hasn't been tested here at so high a charge, so what rests on that state is less sure than usual.", "These further numbers aren't settled. A state at a charge of −2 isn't counted, since some of the charge is in a band. A state at a charge of −4 isn't counted, since a carrier is held only weakly or loosely, and a distortion that wasn't calculated might trap it. If they are counted, then by HSE06's own states, at −2, −3, −4 and −5, (−2/−3) lies 0.09 eV inside the valence band, the metastable (−4/−5) lies 0.23 eV below the conduction-band bottom and the uncounted state at a charge of −4 misses being stable by 0.10 eV. The energy of so spread a hole depends on the cell. At its one k-point, the perfect crystal's highest filled level lies 0.36 eV below the valence-band top, and the hole gains up to 0.14 eV by exchange with itself.", "The study in r²SCAN has this doubt. By a count of its electrons it could be a donor, but no run at a positive charge gave a state that is counted. r²SCAN's valence band lies above HSE06's, and may cover a donor level. So any level near that band may be wrong, and a positive charge may be stable."], "on DD-RSH-CAM": ["Our DFT code then relaxed the perfect cell and four of the defect's structures in DD-RSH-CAM, on the same lattice. The perfect cell's atoms hardly moved. The valence-band top and the gap of 0.36 eV are DD-RSH-CAM's by our DFT code for the crystal's own cell, whose atoms were relaxed likewise, but on a k-mesh and with its symmetry kept. That hardly changed the gap. DD-RSH-CAM's share of exact exchange falls from 100% at short range to 4% at long range, which is the inverse of the crystal's electronic permittivity, and is half way between at 0.3 Å. Where a band edge is made of d levels whose shell isn't full, DD-RSH-CAM's gap can be far too wide: by 1 to 3 eV in the monoxides from MnO to NiO (Liu et al., 2020, J. Phys.: Condens. Matter 32, 015502). In our tests it is 0.7 eV too wide in TiO₂, whose shell is empty, and in LiCoO₂, whose cobalt has no moment, it is 6.5 eV where HSE06 gives 4.2.", "At each structure's end our DFT code searched for a lower electronic state, with the net spin free. The atoms were held in that search, so it can miss a state that is lower only once they have moved. For the states that count it found none more than 0.03 eV lower.", "With r²SCAN, VASP also relaxed the states that are stable or nearly so in a larger supercell, of 162 atoms whose images lie 13.2 Å apart, and corrected them likewise. That changed their energies by +0.13 eV at −3 and +0.07 eV at −5. In that cell they and the perfect crystal were last relaxed with four k-points in place of one, which by itself changed their energies by up to 0.01 eV. DD-RSH-CAM wasn't run in that cell, and its energies at those charges are given the same changes. Any other charge takes the change of the nearest one that was repeated.", "As the Fermi level rises through the gap, the defect's charge seems to go from 0 to −1, then −2, then −3, then −5. (0/−1) isn't settled, and came out shallow: no deeper state of its hole was found, and a hydrogen-like model with a calculated band mass of 0.49 free-electron masses binds it by under 0.01 eV. (−1/−2) is shallow: no deeper state of its hole was found, and a hydrogen-like model with a calculated band mass of 0.49 free-electron masses binds it by under 0.01 eV. (−2/−3) is shallow: no deeper state of its hole was found, and a hydrogen-like model with a calculated band mass of 0.49 free-electron masses binds it by roughly 0.022 eV. (−3/−5) isn't settled: at a charge of −4, its hole might trap itself in so polar a crystal, and no distortion that would trap it was calculated. Whatever that state's energy, the charges −3 and −5 cross 0.31 eV above the valence-band top and 0.05 eV below the conduction-band bottom. The charge of −3 may not be stable at all, since the state at a charge of −4 may lie lower. No positive state was found to be stable in the gap.", "Counting from the valence-band top, the study from r²SCAN's energies, in HSE06's gap of 0.5 eV, has (0/−1) shallow, under 0.01 eV from the valence-band top by a hydrogen-like model; (−1/−2) shallow, under 0.01 eV from the valence-band top by a hydrogen-like model; (−2/−3) shallow, about 0.022 eV from the valence-band top by a hydrogen-like model; (−3/−5) unsettled at 0.47 eV. Not all of that study's levels are settled.", "At a charge of −3, it has 3 Si at 1.75 to 2.48 Å and 1 Mo at 2.06 Å, where Si had 5 Si at 2.55 to 2.67 Å and 5 Mo at 2.57 to 2.67 Å (of which 4 Mo are now 2.81 to 3.28 Å away and 2 Si are now 3.09 to 3.30 Å away), and lies 0.9 Å off the site. At a charge of −5, it has 3 Si at 1.73 to 2.43 Å and 2 Mo at 2.57 Å, where Si had 5 Si at 2.55 to 2.67 Å and 5 Mo at 2.57 to 2.67 Å (of which 3 Mo are now 2.94 to 3.45 Å away and 2 Si are now 2.94 to 2.97 Å away), and lies 0.7 Å off the site.", "In DD-RSH-CAM some of the charge is in a band at a charge of −2, so that state is left out.", "The defect's own relaxation in DD-RSH-CAM gained 0.06 eV at −3 and 0.05 eV at −5.", "At a charge of −5 the correction for the cell's size is 0.7 eV. It takes the charge as a point, and hasn't been tested here at so high a charge, so what rests on that state is less sure than usual.", "These further numbers aren't settled. A state at a charge of −2 isn't counted, since some of the charge is in a band. A state at a charge of −4 isn't counted, since a carrier is held only weakly or loosely, and a distortion that wasn't calculated might trap it. If they are counted, then by DD-RSH-CAM's own states, at −2, −3, −4 and −5, (−2/−3) lies 0.13 eV inside the valence band, the metastable (−4/−5) lies 0.16 eV below the conduction-band bottom and the uncounted state at a charge of −4 misses being stable by 0.11 eV. The energy of so spread a hole depends on the cell. At its one k-point, the perfect crystal's highest filled level lies 0.36 eV below the valence-band top, and the hole gains up to 0.08 eV by exchange with itself.", "The study in r²SCAN has this doubt. By a count of its electrons it could be a donor, but no run at a positive charge gave a state that is counted. r²SCAN's valence band lies above HSE06's, and may cover a donor level. So any level near that band may be wrong, and a positive charge may be stable."]}, "run_times": ["HSE06 single point, with a search for lower states, in our DFT code (72 atoms): 1,556 s on 8 vCPUs (Intel Xeon).", "HSE06 relaxation, with a search for lower states, in our DFT code, 5 runs (72 atoms): 222 to 1,761 s each on 8 vCPUs (Intel Xeon).", "HSE06 band edges of the host in our DFT code, 2 runs (9 atoms): 14 to 22 s each on 16 vCPUs (Intel Xeon).", "HSE06 relaxation of the host's own cell in our DFT code (9 atoms): 14 s on 8 vCPUs (AMD EPYC).", "DD-RSH-CAM single point, with a search for lower states, in our DFT code (72 atoms): 1,546 s on 8 vCPUs (Intel Xeon).", "DD-RSH-CAM relaxation, with a search for lower states, in our DFT code, 5 runs (72 atoms): 224 to 2,224 s each on 8 vCPUs (AMD EPYC, Intel Xeon).", "DD-RSH-CAM band edges of the host in our DFT code, 2 runs (9 atoms): 29 to 32 s each on 16 vCPUs (Intel Xeon).", "DD-RSH-CAM relaxation of the host's own cell in our DFT code (9 atoms): 30 s on 8 vCPUs (Intel Xeon).", "HSE06 single point of a reference in our DFT code, 2 runs (2 atoms): 5 to 11 s each on 8 vCPUs (AMD EPYC).", "r²SCAN single point, with a search for lower states, in our DFT code, 3 runs (72 atoms): 57 to 136 s each on 8 vCPUs (AMD EPYC, Intel Xeon).", "r²SCAN single point of a reference in our DFT code, 2 runs (2 atoms): 2 to 5 s each on 8 vCPUs (AMD EPYC)."]}